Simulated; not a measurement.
{"series": "Ions by the loss of X from Ge(OH)X, in the gas", "what_changes": "the ligand X", "about": "These values are gathered from the members' own records, and the series may have further members that aren't given here. A pair of members is compared in the methods that have both. The methods disagree on it if two put it in opposite orders, each by more than any stated margin, and it's otherwise too close to tell if one is within that margin. Signs are counted likewise. A percentage is null where the mean size is within the margin. Agreement between methods doesn't show that they're right.", "quantities": [{"quantity": "the threshold at 0 K of dissociative attachment, with the electron on what is lost, in eV", "methods_and_checks": ["A threshold is the least energy that an electron has to bring for the parts at rest, with no barrier or resonance calculated, and a negative one means that the step gives out energy. Single points in PySCF, in a triple-zeta basis with diffuse functions (quadruple zeta for CCSD(T)), on ωB97X-D3(BJ) structures, with a shared spin–orbit shift and, unless the value is vertical, zero-point energy. A member may never have been made. Each ion has the lowest form that any start reached. Other isomers weren't searched for, and may lie lower. Thresholds of attachment aren't checked against measurements."], "members": [{"member": "e⁻ + GeCp(OH) → Ge(OH) + Cp⁻ (X = Cp)", "ωB97M-V": 0.99, "PBE0-D3(BJ)": 1.09, "r²SCAN-D4": 1.06, "B2GP-PLYP-D3(BJ)": 1.08, "CCSD(T)": 1.03}, {"member": "e⁻ + GeH(OH) → Ge(OH) + H⁻ (X = H)", "ωB97M-V": 2.08, "PBE0-D3(BJ)": 2.17, "r²SCAN-D4": 2.12, "B2GP-PLYP-D3(BJ)": 2.27, "CCSD(T)": 2.16}, {"member": "e⁻ + GeMe(OH) → Ge(OH) + CH3⁻ (X = Me)", "ωB97M-V": 2.73, "PBE0-D3(BJ)": 2.8, "r²SCAN-D4": 2.73, "B2GP-PLYP-D3(BJ)": 2.79, "CCSD(T)": 2.74}, {"member": "e⁻ + GeF(OH) → Ge(OH) + F⁻ (X = F)", "ωB97M-V": 2.34, "PBE0-D3(BJ)": 2.31, "r²SCAN-D4": 2.37, "B2GP-PLYP-D3(BJ)": 2.3, "CCSD(T)": 2.34}, {"member": "e⁻ + GeCl(OH) → Ge(OH) + Cl⁻ (X = Cl)", "ωB97M-V": 0.72, "PBE0-D3(BJ)": 0.76, "r²SCAN-D4": 0.76, "B2GP-PLYP-D3(BJ)": 0.75, "CCSD(T)": 0.73}, {"member": "e⁻ + Ge(hmds)(OH) → Ge(OH) + hmds⁻ (X = hmds, bis(trimethylsilyl)amido)", "ωB97M-V": 1.3, "PBE0-D3(BJ)": 1.37, "r²SCAN-D4": 1.28, "B2GP-PLYP-D3(BJ)": 1.45}, {"member": "e⁻ + Ge(OH)2 → Ge(OH) + OH⁻ (X = OH, hydroxo)", "ωB97M-V": 2.81, "PBE0-D3(BJ)": 2.83, "r²SCAN-D4": 2.85, "B2GP-PLYP-D3(BJ)": 2.79, "CCSD(T)": 2.79}, {"member": "e⁻ + Ge(OH)(OiPr) → Ge(OH) + OiPr⁻ (X = OiPr, isopropoxo)", "ωB97M-V": 2.3, "PBE0-D3(BJ)": 2.26, "r²SCAN-D4": 2.24, "B2GP-PLYP-D3(BJ)": 2.36, "CCSD(T)": 2.34}, {"member": "e⁻ + Ge(OH)(OtBu) → Ge(OH) + OtBu⁻ (X = OtBu, tert-butoxo)", "ωB97M-V": 2.23, "PBE0-D3(BJ)": 2.21, "r²SCAN-D4": 2.18, "B2GP-PLYP-D3(BJ)": 2.31, "CCSD(T)": 2.26}, {"member": "e⁻ + Ge(OH)(acac) → Ge(OH) + acac⁻ (X = acac, acetylacetonato)", "ωB97M-V": 1.34, "PBE0-D3(BJ)": 1.31, "r²SCAN-D4": 1.34, "B2GP-PLYP-D3(BJ)": 1.4}, {"member": "e⁻ + Ge(OH)(hfac) → Ge(OH) + hfac⁻ (X = hfac, hexafluoroacetylacetonato)", "ωB97M-V": 0.2, "PBE0-D3(BJ)": 0.18, "r²SCAN-D4": 0.19, "B2GP-PLYP-D3(BJ)": 0.25}, {"member": "e⁻ + Ge(OH)(Me-amd) → Ge(OH) + Me-amd⁻ (X = Me-amd, N,N'-dimethylacetamidinato)", "ωB97M-V": 1.95, "PBE0-D3(BJ)": 2.03, "r²SCAN-D4": 1.96, "B2GP-PLYP-D3(BJ)": 2.06, "CCSD(T)": 1.97}, {"member": "e⁻ + Ge(OH)(iPr-amd) → Ge(OH) + iPr-amd⁻ (X = iPr-amd, N,N'-diisopropylacetamidinato)", "ωB97M-V": 1.81, "PBE0-D3(BJ)": 1.9, "r²SCAN-D4": 1.81, "B2GP-PLYP-D3(BJ)": 1.94}, {"member": "e⁻ + Ge(OH)(dmap) → Ge(OH) + dmap⁻ (X = dmap, 1-dimethylamino-2-propoxo)", "ωB97M-V": 2.65, "PBE0-D3(BJ)": 2.61, "r²SCAN-D4": 2.57, "B2GP-PLYP-D3(BJ)": 2.77}, {"member": "e⁻ + Ge(OH)(dmamp) → Ge(OH) + dmamp⁻ (X = dmamp, 1-dimethylamino-2-methyl-2-propoxo)", "ωB97M-V": 2.56, "PBE0-D3(BJ)": 2.53, "r²SCAN-D4": 2.49, "B2GP-PLYP-D3(BJ)": 2.68}], "agreement": {"margin": 0.05, "all methods": {"on_each_member's_sign": {"agree": 15, "disagree": 0}, "on_each_pair's_order": {"agree": 96, "disagree": 2, "too_close_to_tell": 7}}, "PBE0-D3(BJ) against ωB97M-V": {"on_each_member's_sign": {"agree": 15, "disagree": 0}, "on_each_pair's_order": {"agree": 100, "disagree": 0, "too_close_to_tell": 5}, "mean_difference": 0.0233, "mean_absolute_difference_as_percent_of_the_mean_size": 2.7, "mean_absolute_difference_in_changes_between_members_as_percent_of_their_mean_size": 7.0}, "r²SCAN-D4 against ωB97M-V": {"on_each_member's_sign": {"agree": 15, "disagree": 0}, "on_each_pair's_order": {"agree": 103, "disagree": 0, "too_close_to_tell": 2}, "mean_difference": -0.004, "mean_absolute_difference_as_percent_of_the_mean_size": 1.9, "mean_absolute_difference_in_changes_between_members_as_percent_of_their_mean_size": 5.8}, "B2GP-PLYP-D3(BJ) against ωB97M-V": {"on_each_member's_sign": {"agree": 15, "disagree": 0}, "on_each_pair's_order": {"agree": 96, "disagree": 0, "too_close_to_tell": 9}, "mean_difference": 0.0793, "mean_absolute_difference_as_percent_of_the_mean_size": 4.7, "mean_absolute_difference_in_changes_between_members_as_percent_of_their_mean_size": 7.8}, "CCSD(T) against ωB97M-V": {"on_each_member's_sign": {"agree": 9, "disagree": 0}, "on_each_pair's_order": {"agree": 34, "disagree": 0, "too_close_to_tell": 2}, "mean_difference": 0.0233, "mean_absolute_difference_as_percent_of_the_mean_size": 1.4, "mean_absolute_difference_in_changes_between_members_as_percent_of_their_mean_size": 4.1}}}, {"quantity": "the threshold at 0 K of dissociative ionisation, in eV", "methods_and_checks": ["A threshold is the least energy that an electron has to bring for the parts at rest, with no barrier or resonance calculated, and a negative one means that the step gives out energy. Single points in PySCF, in a triple-zeta basis with diffuse functions (quadruple zeta for CCSD(T)), on ωB97X-D3(BJ) structures, with a shared spin–orbit shift and, unless the value is vertical, zero-point energy. A member may never have been made. Each ion has the lowest form that any start reached. Other isomers weren't searched for, and may lie lower. The check that follows covers only the members that are marked as within it. On 16 measured thresholds of dissociative ionisation (of halomethanes, three hydrides and three carbonyls), ωB97M-V is off by a mean of 0.25 eV (2.1%), which passes the limit of 3% that was set beforehand, as do its trends."], "members": [{"member": "e⁻ + GeCp(OH) → Ge(OH)⁺ + Cp + 2 e⁻ (X = Cp)", "ωB97M-V": 9.54, "PBE0-D3(BJ)": 9.73, "r²SCAN-D4": 9.72, "B2GP-PLYP-D3(BJ)": 9.74, "CCSD(T)": 9.71}, {"member": "e⁻ + GeH(OH) → Ge(OH)⁺ + H + 2 e⁻ (X = H)", "ωB97M-V": 9.62, "PBE0-D3(BJ)": 9.67, "r²SCAN-D4": 9.77, "B2GP-PLYP-D3(BJ)": 9.6, "CCSD(T)": 9.76}, {"member": "e⁻ + GeMe(OH) → Ge(OH)⁺ + CH3 + 2 e⁻ (X = Me)", "ωB97M-V": 9.56, "PBE0-D3(BJ)": 9.64, "r²SCAN-D4": 9.57, "B2GP-PLYP-D3(BJ)": 9.55, "CCSD(T)": 9.66}, {"member": "e⁻ + GeF(OH) → Ge(OH)⁺ + F + 2 e⁻ (X = F)", "ωB97M-V": 12.45, "PBE0-D3(BJ)": 12.44, "r²SCAN-D4": 12.63, "B2GP-PLYP-D3(BJ)": 12.47, "CCSD(T)": 12.56}, {"member": "e⁻ + GeCl(OH) → Ge(OH)⁺ + Cl + 2 e⁻ (X = Cl)", "ωB97M-V": 11.07, "PBE0-D3(BJ)": 11.2, "r²SCAN-D4": 11.3, "B2GP-PLYP-D3(BJ)": 11.07, "CCSD(T)": 11.12}, {"member": "e⁻ + Ge(hmds)(OH) → Ge(OH)⁺ + hmds + 2 e⁻ (X = hmds, bis(trimethylsilyl)amido)", "ωB97M-V": 10.68, "PBE0-D3(BJ)": 10.72, "r²SCAN-D4": 10.7, "B2GP-PLYP-D3(BJ)": 10.9}, {"member": "e⁻ + Ge(OH)2 → Ge(OH)⁺ + OH + 2 e⁻ (X = OH, hydroxo)", "ωB97M-V": 11.29, "PBE0-D3(BJ)": 11.32, "r²SCAN-D4": 11.43, "B2GP-PLYP-D3(BJ)": 11.35, "CCSD(T)": 11.44}, {"member": "e⁻ + Ge(OH)(OiPr) → Ge(OH)⁺ + OiPr + 2 e⁻ (X = OiPr, isopropoxo)", "ωB97M-V": 10.8, "PBE0-D3(BJ)": 10.81, "r²SCAN-D4": 10.88, "B2GP-PLYP-D3(BJ)": 10.96, "CCSD(T)": 11.04}, {"member": "e⁻ + Ge(OH)(OtBu) → Ge(OH)⁺ + OtBu + 2 e⁻ (X = OtBu, tert-butoxo)", "ωB97M-V": 10.78, "PBE0-D3(BJ)": 10.79, "r²SCAN-D4": 10.86, "B2GP-PLYP-D3(BJ)": 10.95, "CCSD(T)": 11.02}, {"member": "e⁻ + Ge(OH)(acac) → Ge(OH)⁺ + acac + 2 e⁻ (X = acac, acetylacetonato)", "ωB97M-V": 10.83, "PBE0-D3(BJ)": 10.91, "r²SCAN-D4": 11.02, "B2GP-PLYP-D3(BJ)": 11.02}, {"member": "e⁻ + Ge(OH)(hfac) → Ge(OH)⁺ + hfac + 2 e⁻ (X = hfac, hexafluoroacetylacetonato)", "ωB97M-V": 10.98, "PBE0-D3(BJ)": 11.08, "r²SCAN-D4": 11.18, "B2GP-PLYP-D3(BJ)": 11.24}, {"member": "e⁻ + Ge(OH)(Me-amd) → Ge(OH)⁺ + Me-amd + 2 e⁻ (X = Me-amd, N,N'-dimethylacetamidinato)", "ωB97M-V": 10.4, "PBE0-D3(BJ)": 10.52, "r²SCAN-D4": 10.5, "B2GP-PLYP-D3(BJ)": 10.65, "CCSD(T)": 10.59}, {"member": "e⁻ + Ge(OH)(iPr-amd) → Ge(OH)⁺ + iPr-amd + 2 e⁻ (X = iPr-amd, N,N'-diisopropylacetamidinato)", "ωB97M-V": 10.48, "PBE0-D3(BJ)": 10.6, "r²SCAN-D4": 10.58, "B2GP-PLYP-D3(BJ)": 10.74}, {"member": "e⁻ + Ge(OH)(dmap) → Ge(OH)⁺ + dmap + 2 e⁻ (X = dmap, 1-dimethylamino-2-propoxo)", "ωB97M-V": 11.22, "PBE0-D3(BJ)": 11.15, "r²SCAN-D4": 11.11, "B2GP-PLYP-D3(BJ)": 11.47}, {"member": "e⁻ + Ge(OH)(dmamp) → Ge(OH)⁺ + dmamp + 2 e⁻ (X = dmamp, 1-dimethylamino-2-methyl-2-propoxo)", "ωB97M-V": 11.27, "PBE0-D3(BJ)": 11.18, "r²SCAN-D4": 11.15, "B2GP-PLYP-D3(BJ)": 11.53}], "agreement": {"margin": 0.05, "all methods": {"on_each_member's_sign": {"agree": 15, "disagree": 0}, "on_each_pair's_order": {"agree": 89, "disagree": 7, "too_close_to_tell": 9}}, "PBE0-D3(BJ) against ωB97M-V": {"on_each_member's_sign": {"agree": 15, "disagree": 0}, "on_each_pair's_order": {"agree": 95, "disagree": 1, "too_close_to_tell": 9}, "mean_difference": 0.0527, "mean_absolute_difference_as_percent_of_the_mean_size": 0.7, "mean_absolute_difference_in_changes_between_members_as_percent_of_their_mean_size": 10.4}, "r²SCAN-D4 against ωB97M-V": {"on_each_member's_sign": {"agree": 15, "disagree": 0}, "on_each_pair's_order": {"agree": 94, "disagree": 3, "too_close_to_tell": 8}, "mean_difference": 0.0953, "mean_absolute_difference_as_percent_of_the_mean_size": 1.2, "mean_absolute_difference_in_changes_between_members_as_percent_of_their_mean_size": 14.2}, "B2GP-PLYP-D3(BJ) against ωB97M-V": {"on_each_member's_sign": {"agree": 15, "disagree": 0}, "on_each_pair's_order": {"agree": 93, "disagree": 3, "too_close_to_tell": 9}, "mean_difference": 0.151, "mean_absolute_difference_as_percent_of_the_mean_size": 1.4, "mean_absolute_difference_in_changes_between_members_as_percent_of_their_mean_size": 14.6}, "CCSD(T) against ωB97M-V": {"on_each_member's_sign": {"agree": 9, "disagree": 0}, "on_each_pair's_order": {"agree": 33, "disagree": 0, "too_close_to_tell": 3}, "mean_difference": 0.154, "mean_absolute_difference_as_percent_of_the_mean_size": 1.5, "mean_absolute_difference_in_changes_between_members_as_percent_of_their_mean_size": 6.8}}}, {"quantity": "the threshold at 0 K of dissociative attachment, with the electron on what remains, in eV", "methods_and_checks": ["A threshold is the least energy that an electron has to bring for the parts at rest, with no barrier or resonance calculated, and a negative one means that the step gives out energy. Single points in PySCF, in a triple-zeta basis with diffuse functions (quadruple zeta for CCSD(T)), on ωB97X-D3(BJ) structures, with a shared spin–orbit shift and, unless the value is vertical, zero-point energy. A member may never have been made. Each ion has the lowest form that any start reached. Other isomers weren't searched for, and may lie lower. Thresholds of attachment aren't checked against measurements."], "members": [{"member": "e⁻ + GeCp(OH) → Ge(OH)⁻ + Cp (X = Cp)", "ωB97M-V": 2.24, "PBE0-D3(BJ)": 2.15, "r²SCAN-D4": 2.01, "B2GP-PLYP-D3(BJ)": 2.38, "CCSD(T)": 2.23}, {"member": "e⁻ + GeH(OH) → Ge(OH)⁻ + H (X = H)", "ωB97M-V": 2.31, "PBE0-D3(BJ)": 2.08, "r²SCAN-D4": 2.05, "B2GP-PLYP-D3(BJ)": 2.24, "CCSD(T)": 2.28}, {"member": "e⁻ + GeMe(OH) → Ge(OH)⁻ + CH3 (X = Me)", "ωB97M-V": 2.25, "PBE0-D3(BJ)": 2.06, "r²SCAN-D4": 1.86, "B2GP-PLYP-D3(BJ)": 2.19, "CCSD(T)": 2.18}, {"member": "e⁻ + GeF(OH) → Ge(OH)⁻ + F (X = F)", "ωB97M-V": 5.14, "PBE0-D3(BJ)": 4.86, "r²SCAN-D4": 4.92, "B2GP-PLYP-D3(BJ)": 5.11, "CCSD(T)": 5.08}, {"member": "e⁻ + GeCl(OH) → Ge(OH)⁻ + Cl (X = Cl)", "ωB97M-V": 3.77, "PBE0-D3(BJ)": 3.62, "r²SCAN-D4": 3.59, "B2GP-PLYP-D3(BJ)": 3.71, "CCSD(T)": 3.64}, {"member": "e⁻ + Ge(hmds)(OH) → Ge(OH)⁻ + hmds (X = hmds, bis(trimethylsilyl)amido)", "ωB97M-V": 3.38, "PBE0-D3(BJ)": 3.14, "r²SCAN-D4": 2.98, "B2GP-PLYP-D3(BJ)": 3.53}, {"member": "e⁻ + Ge(OH)2 → Ge(OH)⁻ + OH (X = OH, hydroxo)", "ωB97M-V": 3.98, "PBE0-D3(BJ)": 3.74, "r²SCAN-D4": 3.72, "B2GP-PLYP-D3(BJ)": 3.99, "CCSD(T)": 3.96}, {"member": "e⁻ + Ge(OH)(OiPr) → Ge(OH)⁻ + OiPr (X = OiPr, isopropoxo)", "ωB97M-V": 3.49, "PBE0-D3(BJ)": 3.22, "r²SCAN-D4": 3.17, "B2GP-PLYP-D3(BJ)": 3.59, "CCSD(T)": 3.56}, {"member": "e⁻ + Ge(OH)(OtBu) → Ge(OH)⁻ + OtBu (X = OtBu, tert-butoxo)", "ωB97M-V": 3.48, "PBE0-D3(BJ)": 3.21, "r²SCAN-D4": 3.14, "B2GP-PLYP-D3(BJ)": 3.59, "CCSD(T)": 3.54}, {"member": "e⁻ + Ge(OH)(acac) → Ge(OH)⁻ + acac (X = acac, acetylacetonato)", "ωB97M-V": 3.52, "PBE0-D3(BJ)": 3.33, "r²SCAN-D4": 3.3, "B2GP-PLYP-D3(BJ)": 3.66}, {"member": "e⁻ + Ge(OH)(hfac) → Ge(OH)⁻ + hfac (X = hfac, hexafluoroacetylacetonato)", "ωB97M-V": 3.67, "PBE0-D3(BJ)": 3.5, "r²SCAN-D4": 3.47, "B2GP-PLYP-D3(BJ)": 3.88}, {"member": "e⁻ + Ge(OH)(Me-amd) → Ge(OH)⁻ + Me-amd (X = Me-amd, N,N'-dimethylacetamidinato)", "ωB97M-V": 3.1, "PBE0-D3(BJ)": 2.93, "r²SCAN-D4": 2.78, "B2GP-PLYP-D3(BJ)": 3.29, "CCSD(T)": 3.11}, {"member": "e⁻ + Ge(OH)(iPr-amd) → Ge(OH)⁻ + iPr-amd (X = iPr-amd, N,N'-diisopropylacetamidinato)", "ωB97M-V": 3.18, "PBE0-D3(BJ)": 3.01, "r²SCAN-D4": 2.86, "B2GP-PLYP-D3(BJ)": 3.38}, {"member": "e⁻ + Ge(OH)(dmap) → Ge(OH)⁻ + dmap (X = dmap, 1-dimethylamino-2-propoxo)", "ωB97M-V": 3.91, "PBE0-D3(BJ)": 3.57, "r²SCAN-D4": 3.4, "B2GP-PLYP-D3(BJ)": 4.11}, {"member": "e⁻ + Ge(OH)(dmamp) → Ge(OH)⁻ + dmamp (X = dmamp, 1-dimethylamino-2-methyl-2-propoxo)", "ωB97M-V": 3.96, "PBE0-D3(BJ)": 3.6, "r²SCAN-D4": 3.43, "B2GP-PLYP-D3(BJ)": 4.17}], "agreement": {"margin": 0.05, "all methods": {"on_each_member's_sign": {"agree": 15, "disagree": 0}, "on_each_pair's_order": {"agree": 90, "disagree": 7, "too_close_to_tell": 8}}, "PBE0-D3(BJ) against ωB97M-V": {"on_each_member's_sign": {"agree": 15, "disagree": 0}, "on_each_pair's_order": {"agree": 95, "disagree": 1, "too_close_to_tell": 9}, "mean_difference": -0.224, "mean_absolute_difference_as_percent_of_the_mean_size": 6.5, "mean_absolute_difference_in_changes_between_members_as_percent_of_their_mean_size": 9.9}, "r²SCAN-D4 against ωB97M-V": {"on_each_member's_sign": {"agree": 15, "disagree": 0}, "on_each_pair's_order": {"agree": 94, "disagree": 3, "too_close_to_tell": 8}, "mean_difference": -0.313, "mean_absolute_difference_as_percent_of_the_mean_size": 9.1, "mean_absolute_difference_in_changes_between_members_as_percent_of_their_mean_size": 14.4}, "B2GP-PLYP-D3(BJ) against ωB97M-V": {"on_each_member's_sign": {"agree": 15, "disagree": 0}, "on_each_pair's_order": {"agree": 94, "disagree": 3, "too_close_to_tell": 8}, "mean_difference": 0.096, "mean_absolute_difference_as_percent_of_the_mean_size": 3.7, "mean_absolute_difference_in_changes_between_members_as_percent_of_their_mean_size": 14.5}, "CCSD(T) against ωB97M-V": {"on_each_member's_sign": {"agree": 9, "disagree": 0}, "on_each_pair's_order": {"agree": 33, "disagree": 0, "too_close_to_tell": 3}, "mean_difference": -0.02, "mean_absolute_difference_as_percent_of_the_mean_size": 1.5, "mean_absolute_difference_in_changes_between_members_as_percent_of_their_mean_size": 6.7}}}]}